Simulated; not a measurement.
{"formula": "BaMg3In2", "space_group": "P6_3/mmc", "property": "electric field gradients and quadrupole couplings", "method": {"name": "r²SCAN", "program": "dft", "known_error": "In our tests on 74 crystals, 83 quadrupole couplings of various elements lay typically 10% from the measured ones, and within 25% four times in five, though small ones can be far off."}, "notes": ["The gradients are for atoms at rest. Vzz is the tensor's principal value of largest size. A coupling is the size of eQVzz/h, for the isotope's tabulated quadrupole moment Q (Stone, IAEA, INDC(NDS)-0833, 2021). A site's number counts its element's sites in the structure's order.", "Spin–orbit coupling is left out, which can move the gradients at and beside In. In our tests it moved some heavy elements' by next to nothing, and Bi's in Bi₂Se₃ by over half."], "values": {"sites": {"Ba": {"Vzz_1e21_V_per_m2": -2.35, "asymmetry": 0.0, "isotope": "137Ba", "quadrupole_coupling_size_MHz": 13.4, "highest_NQR_line_MHz": 6.7}, "Mg1": {"Vzz_1e21_V_per_m2": null}, "Mg2": {"Vzz_1e21_V_per_m2": 0.58, "asymmetry": 0.0, "isotope": "25Mg", "quadrupole_coupling_size_MHz": 2.8, "highest_NQR_line_MHz": 0.841}, "In": {"Vzz_1e21_V_per_m2": 5.45, "asymmetry": 0.0, "Vzz_axis": "along c (towards a neighbouring Mg)", "isotope": "115In", "quadrupole_coupling_size_MHz": 102, "highest_NQR_line_MHz": 17.0}}}, "structure": {"cell": {"a": 4.937, "c": 16.456}, "sites": [["Ba", "2b", 0, 0, 0.25], ["Mg", "2a", 0, 0, 0], ["Mg", "4f", "1/3", "2/3", 0.0764], ["In", "4f", "1/3", "2/3", 0.6134]], "relaxed_in": "r²SCAN", "starting_structure": "a calculated one from the Alexandria database"}, "ground_state": {"method": "r²SCAN", "program": "dft", "energy_above_hull_meV_per_atom": 54, "magnetic_order": "none"}, "notes_on_the_results": {"notes": ["In 10²¹ V/m², Vzz comes out as +0.02 (asymmetry 0.00) at Mg1. That isn't given as a value, since it changes much with the k-points.", "By Löwdin's projections, In's p orbital along the axis of Vzz holds 0.99 electrons, and the two across it 1.09 each on average. These counts move charge from anions to cations, so they compare only between sites with like neighbours, and to about 0.03 electron. In our tests an imbalance of under 0.2 electron followed the gradient poorly.", "At Ba and Mg2, a coarser mesh of k-points may change the gradient by up to a quarter, or by 0.04 × 10²¹ V/m² where it is small.", "The remaining notes are on the crystal's structure and ground state.", "Another structure of this formula, one from Alexandria in space group C2/m, lies 39 meV per atom below the crystal."]}, "run_times": {"this_property": ["r²SCAN single point with electric field gradients (12 atoms, 676 k-points): 13 s on 16 vCPUs (Intel Xeon).", "r²SCAN single point with electric field gradients (12 atoms, 300 k-points): 13 s on 4 vCPUs (AMD EPYC).", "r²SCAN single point (12 atoms, 300 k-points): 18 s on 4 vCPUs (AMD EPYC).", "Together these used 5.5 vCPU-minutes."]}}